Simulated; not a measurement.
{"formula": "H2Se", "space_group": "Pbcm", "property": "relaxed structure and formation energy", "method": {"name": "r²SCAN+rVV10", "program": "dft", "known_error": "On molecular and organic crystals with hydrogen in our tests, none with a Hubbard U, it put 14 formation energies 0.1 eV per atom below their measured enthalpies, and made volumes 5% too small, on average. Its competing phases and elements may have used any of our builds. Put on one zero, their energies agreed within 0.13 meV per atom in nine of ten, but about one magnetic run in fifty ended in another state."}, "notes": ["A learned potential took the relaxation's first steps, and DFT finished it. No distortion of lower symmetry was looked for, except any that an order of spins or orbitals brings, so the crystal may be unstable against one.", "The hull is built from a list of measured and predicted phases of these elements, in the same method. Most of those were relaxed by a learned potential and then loosely by DFT, which in a few left the potential's cell as it was.", "The formation energy leaves out zero-point energy, which matters with so much hydrogen.", "The cohesive energy is relative to free atoms, and not to free molecules.", "A label such as H1 counts that element's sites, in the structure's order.", "In a crystal of molecules, the gap in r²SCAN+rVV10 was typically 35 to 45% narrower than by G₀W₀ in our tests."], "structure": {"cell": {"a": 4.201, "b": 13.623, "c": 6.785}, "sites": [["H", "4d", 0.192, 0.2186, 0.25], ["H", "4d", 0.2172, 0.0613, 0.25], ["H", "8e", 0.3274, 0.6224, 0.5929], ["Se", "4d", 0.0376, 0.636, 0.25], ["Se", "4d", 0.4333, 0.3924, 0.25]], "relaxed_in": "r²SCAN+rVV10", "before_relaxation": {"source": "a guess, made by putting other elements into another crystal's structure, and relaxing or resizing it with learned potentials", "space_group": "Pbcm", "cell": {"a": 4.346, "b": 13.756, "c": 6.954}, "sites": [["H", "4d", 0.1808, 0.2232, 0.25], ["H", "4d", 0.2019, 0.0681, 0.25], ["H", "8e", 0.3124, 0.6238, 0.5973], ["Se", "4d", 0.0442, 0.6423, 0.25], ["Se", "4d", 0.4586, 0.396, 0.25]]}}, "values": {"formation_energy_eV_per_atom": -0.012, "energy_above_hull_meV_per_atom": 0, "cohesive_energy_eV_per_atom": 2.47, "band_gap_eV": 4.05, "gap_is_direct": false, "least_direct_gap_eV": 4.06, "density_g_per_cm3": 2.77, "volume_Å3_per_atom": 16.18, "magnetic_order": "none", "dimensions_of_bonding": 0, "is_polar": false, "nearest_neighbours_Å": {"H–Se": 1.48}, "neighbours": {"H1": "1 Se at 1.48 Å, facing 1 Se at 2.58 Å (Se–H···Se 163°)", "H2": "1 Se at 1.48 Å, facing 1 Se at 2.73 Å (Se–H···Se 166°)", "H3": "1 Se at 1.48 Å, facing 1 Se at 2.63 Å (Se–H···Se 164°)", "Se1": "2 H at 1.48 Å (93° apart)", "Se2": "2 H at 1.48 Å (92° apart)"}, "lowest_mixture_of_other_formulas": [{"formula": "H2", "space_group": "I4/mmm", "share_of_atoms": 0.667, "formation_energy_eV_per_atom": -0.004, "structure_is_from": "the Materials Project"}, {"formula": "Se", "share_of_atoms": 0.333}], "energy_above_that_mixture_meV_per_atom": -9}, "measured": ["Measured on H2Se (phase not stated): density 2.456 g/cm³ (103 K)."], "notes_on_the_results": {"notes": ["The strongest bonds, judged by their lengths, form separate H₂Se groups, and the shortest contact between those is H–Se at 2.58 Å. Between atoms other than H it is Se–Se at 3.71 Å.", "The formation energy is relative to H₂ molecules and trigonal Se.", "Another structure of this formula, one built by analogy with a form of H₂S, in space group Ibca, is level with the crystal, and its volume is about 2% smaller.", "No moments survive from a start with parallel spins.", "The band gap is indirect, from a point near k = (0.48, 0, 0.4) to Γ. The least direct gap lies at Γ. Here k is in the reciprocal axes of the conventional cell."]}, "run_times": {"relaxation_and_ground_state": ["The learned potential PET-MAD, first guess at the structure, which DFT may not use (24 atoms): 7 s on 4 vCPUs (AMD EPYC).", "r²SCAN+rVV10 single point (24 atoms, 24 k-points, spin-polarised): 23 s on 4 vCPUs (Intel Xeon).", "r²SCAN+rVV10 relaxation, 2 runs (24 atoms): 14 s (96 k-points, 2 steps) and 31 s (24 k-points, 9 steps) on 16 vCPUs (Intel Xeon).", "r²SCAN+rVV10 single point with band energies, 3 runs (24 atoms, 24 k-points): from 9 s (bands at 17 k-points) to 11 s (bands at 57 k-points) on 16 vCPUs (Intel Xeon), summing to 30 s.", "Together these used 22 vCPU-minutes."]}}